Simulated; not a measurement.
{"formula": "Sr2CoPN", "space_group": "P2_1/m", "property": "infrared spectrum", "method": {"name": "r²SCAN, from the harmonic vibrations at Γ and the Born charges, with those charges from Berry phases, and with the electronic permittivity in HSE06", "program": "dft", "known_error": "In our tests of r²SCAN on 200 measured infrared and Raman lines of 41 crystals, half of the frequencies were within 1.6% and nine in ten within 7%, soft ones worst, but no intensity was compared with a measurement; none of those tests was on a magnet."}, "notes": ["In our tests HSE06's electronic permittivity was 5% below the measured one in MnO, and 7 to 25% below PBEsol+U's in four oxides.", "By symmetry, the optical modes are 10Ag + 5Bg, seen in Raman spectra alone; and 4Au + 8Bu, seen in infrared spectra alone.", "Only a few kinds of bond are examined in naming a mode's motion, so it may also stretch others.", "The magnetic order has less symmetry than the atoms, and the modes are averaged over its domains, so any splitting that it causes is left out.", "The lines are at their harmonic, transverse frequencies. Stability away from Γ wasn't calculated. Intensities are areas, averaged over directions and for a mole of the formula as it's written. A relative one has the largest as 100, and is null where symmetry forbids the line. Brackets give the direction of the field that is absorbed. Only the main shares of the kinetic energy are given.", "The remaining notes are on the crystal's structure and ground state.", "r²SCAN's large moments can open a gap in a chalcogenide or pnictide of Fe, Co or Ni that is really a metal, as FeSe is, though a real gap may also be over twice as wide.", "r²SCAN can choose the wrong magnetic order, or give one to a crystal that really has none.", "r²SCAN puts the magnetic metals Cr, Fe and Co too low in energy beside many of their compounds, so this crystal's energy above the hull may be too high."], "values": {"infrared_active_lines": 12, "strongest_line_cm-1": 282, "its_intensity_km_per_mol": 1556, "total_intensity_km_per_mol": 3748, "highest_polar_longitudinal_frequency_cm-1": 748, "lines": [{"frequency_cm-1": 71, "symmetry": "Bg", "relative_intensity": null, "raman_active": true, "kinetic_energy": "Co 45%, Sr 40%"}, {"frequency_cm-1": 90, "symmetry": "Ag", "relative_intensity": null, "raman_active": true, "kinetic_energy": "Sr 73%, Co 18%"}, {"frequency_cm-1": 97, "symmetry": "Au (∥ b)", "relative_intensity": 0, "raman_active": false, "kinetic_energy": "Sr 100%"}, {"frequency_cm-1": 99, "symmetry": "Bu (⊥ b)", "relative_intensity": 0, "raman_active": false, "kinetic_energy": "Sr 97%"}, {"frequency_cm-1": 103, "symmetry": "Bg", "relative_intensity": null, "raman_active": true, "kinetic_energy": "Sr 87%"}, {"frequency_cm-1": 110, "symmetry": "Au (∥ b)", "relative_intensity": 0, "raman_active": false, "kinetic_energy": "Co 55%, Sr 34%"}, {"frequency_cm-1": 110, "symmetry": "Ag", "relative_intensity": null, "raman_active": true, "kinetic_energy": "Sr 79%, P 16%"}, {"frequency_cm-1": 119, "symmetry": "Ag", "relative_intensity": null, "raman_active": true, "kinetic_energy": "Sr 60%, Co 25%"}, {"frequency_cm-1": 123, "symmetry": "Bg", "relative_intensity": null, "raman_active": true, "kinetic_energy": "Sr 72%, Co 21%"}, {"frequency_cm-1": 151, "symmetry": "Ag", "relative_intensity": null, "raman_active": true, "kinetic_energy": "Sr 77%"}, {"frequency_cm-1": 152, "symmetry": "Bu (⊥ b)", "relative_intensity": 17, "raman_active": false, "kinetic_energy": "Sr 47%, P 26%, Co 23%"}, {"frequency_cm-1": 158, "symmetry": "Bu (⊥ b)", "relative_intensity": 17, "raman_active": false, "kinetic_energy": "Sr 38%, Co 34%, P 27%"}, {"frequency_cm-1": 162, "symmetry": "Ag", "relative_intensity": null, "raman_active": true, "kinetic_energy": "P 52%, Co 26%, Sr 18%"}, {"frequency_cm-1": 176, "symmetry": "Ag", "relative_intensity": null, "raman_active": true, "kinetic_energy": "Co 34%, Sr 34%, P 29%"}, {"frequency_cm-1": 176, "symmetry": "Bu (⊥ b)", "relative_intensity": 5, "raman_active": false, "kinetic_energy": "Sr 74%, P 17%"}, {"frequency_cm-1": 183, "symmetry": "Ag", "relative_intensity": null, "raman_active": true, "kinetic_energy": "Sr 56%, Co 40%"}, {"frequency_cm-1": 200, "symmetry": "Bu (⊥ b)", "relative_intensity": 0, "raman_active": false, "kinetic_energy": "P 48%, Co 41%"}, {"frequency_cm-1": 268, "symmetry": "Bu (⊥ b)", "relative_intensity": 0, "raman_active": false, "kinetic_energy": "P 56%, Co 32%"}, {"frequency_cm-1": 272, "symmetry": "Ag", "relative_intensity": null, "raman_active": true, "kinetic_energy": "P 65%, Co 29%"}, {"frequency_cm-1": 282, "symmetry": "Au (∥ b)", "relative_intensity": 100, "raman_active": false, "kinetic_energy": "N 66%, P 17%", "motion": "turns CoN groups"}, {"frequency_cm-1": 290, "symmetry": "Bg", "relative_intensity": null, "raman_active": true, "kinetic_energy": "N 75%, P 23%"}, {"frequency_cm-1": 293, "symmetry": "Bu (⊥ b)", "relative_intensity": 18, "raman_active": false, "kinetic_energy": "N 90%", "motion": "turns CoN groups"}, {"frequency_cm-1": 298, "symmetry": "Au (∥ b)", "relative_intensity": 26, "raman_active": false, "kinetic_energy": "P 61%, N 29%", "motion": "stretches Co–P"}, {"frequency_cm-1": 300, "symmetry": "Bg", "relative_intensity": null, "raman_active": true, "kinetic_energy": "P 56%, Co 23%, N 21%", "motion": "stretches Co–P"}, {"frequency_cm-1": 307, "symmetry": "Ag", "relative_intensity": null, "raman_active": true, "kinetic_energy": "N 88%", "motion": "turns CoN groups"}, {"frequency_cm-1": 703, "symmetry": "Bu (⊥ b)", "relative_intensity": 57, "raman_active": false, "kinetic_energy": "N 84%, Co 16%", "motion": "stretches Co–N"}, {"frequency_cm-1": 718, "symmetry": "Ag", "relative_intensity": null, "raman_active": true, "kinetic_energy": "N 85%, Co 15%", "motion": "stretches Co–N"}]}, "structure": {"cell": {"a": 6.479, "b": 3.912, "c": 8.83, "beta": 109.77}, "sites": [["Sr", "2e", 0.1998, 0.25, 0.3836], ["Sr", "2e", 0.2238, 0.25, 0.9713], ["Co", "2e", 0.5208, 0.25, 0.7506], ["P", "2e", 0.6724, 0.25, 0.2977], ["N", "2e", 0.8099, 0.25, 0.8259]], "relaxed_in": "r²SCAN", "starting_structure": "a calculated one from the Alexandria database"}, "ground_state": {"method": "r²SCAN", "program": "dft", "energy_above_hull_meV_per_atom": 60, "magnetic_order": "antiferromagnetic"}, "notes_on_the_results": {"notes": ["The Born charges, as means over directions and each element's atoms, are 2.23 for Sr, 1.44 for Co, −3.16 for P and −2.74 for N. A line's dipole needn't follow from the mean Born charges, since their principal values run from 1.49 to 2.84 for Sr, from −1.37 to 5.18 for Co, from −5.65 to −1.85 for P and from −3.74 to −1.92 for N."]}, "run_times": {"this_property": ["r²SCAN finite-difference Γ-point phonons with their ground state (20 atoms, 48 k-points, spin-polarised): 16 min on 16 vCPUs (Intel Xeon).", "r²SCAN single point with Berry-phase polarisation, 31 runs (20 atoms, 150 k-points, spin-polarised): 43 s to 3.5 min each on 16 vCPUs, summing to 55 min.", "HSE06 single point (20 atoms, 24 k-points, spin-polarised): 70 s on 16 vCPUs (Intel Xeon).", "HSE06 DFPT permittivity and Born charges with their ground state (20 atoms, 24 k-points, further k-points of its own for the field's response, spin-polarised): 17 min on 32 vCPUs (Intel Xeon).", "Together these used 28 vCPU-hours."]}}